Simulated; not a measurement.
{"formula": "NaFe3(SO4)2(OH)6", "space_group": "C2", "property": "piezoelectric response", "method": {"name": "r²SCAN+U (U = 2.5 eV on Fe), from the Berry phases and stresses of strained cells, the Born charges and the vibrations at Γ, at 0 K, with those charges from Berry phases, and with the electronic permittivity in HSE06, in its magnetic order", "program": "dft", "known_error": "In our tests of r²SCAN on three crystals like wurtzite, d₃₃ was 2 to 20% from the measured one, and a soft crystal's coefficients, or those whose electrons' and atoms' parts largely cancel, can be much further off; none of those tests was on a magnet."}, "notes": ["Perturbation theory here doesn't take r²SCAN with spin, so the electronic permittivity, on which k² and g rest in part, is HSE06's. In our tests HSE06's electronic permittivity was 5% below the measured one in MnO, and 7 to 25% below PBEsol+U's in four oxides. The H nuclei's zero-point motion is left out, and can change the response greatly where a hydrogen bond is short or a group of atoms turns easily.", "The coefficients are the independent ones of one domain, in Voigt's notation, with x along a and y in the plane of a and b. e is for a held strain, and d for a free crystal. Both change sign in the inverted crystal.", "The remaining notes are on the crystal's structure and ground state.", "In our tests on oxides, the gap in r²SCAN with a U missed measured ones by 0.5 eV on average, and was about as often too wide as too narrow.", "r²SCAN+U can choose the wrong magnetic order, or give one to a crystal that really has none."], "caution": "Some of these results are doubtful; see the notes after them.", "values": {"largest_longitudinal_e_C_per_m2": null, "largest_longitudinal_d_pC_per_N": null, "largest_shear_d_pC_per_N": null, "size_of_hydrostatic_d_pC_per_N": null, "largest_longitudinal_g_mV_m_per_N": null, "largest_thickness_coupling_k2_percent": null, "largest_shear_thickness_coupling_k2_percent": null, "largest_clamped_film_e31f_C_per_m2": null, "largest_harvesting_figure_GPa": null, "e_C_per_m2": null, "d_pC_per_N": null}, "structure": {"cell": {"a": 11.782, "b": 7.344, "c": 6.936, "beta": 121.2}, "sites": [["Na", "2a", 0, 0, 0], ["Fe", "2b", 0, 0.9816, 0.5], ["Fe", "4c", 0.249, 0.7327, 0.9998], ["H", "4c", 0.012, 0.6884, 0.6936], ["H", "4c", 0.0125, 0.2785, 0.692], ["H", "4c", 0.193, 0.4828, 0.7183], ["S", "4c", 0.1869, 0.4824, 0.3141], ["O", "4c", 0.069, 0.1708, 0.7434], ["O", "4c", 0.07, 0.7948, 0.7421], ["O", "4c", 0.098, 0.4832, 0.4037], ["O", "4c", 0.1613, 0.317, 0.1744], ["O", "4c", 0.1615, 0.6475, 0.1742], ["O", "4c", 0.1734, 0.9822, 0.4955], ["O", "4c", 0.2426, 0.483, 0.8827]], "relaxed_in": "r²SCAN+U (U = 2.5 eV on Fe)", "starting_structure": "a measured one from the Crystallography Open Database"}, "ground_state": {"method": "r²SCAN+U", "program": "dft", "energy_above_hull_meV_per_atom": 0, "magnetic_order": "antiferromagnetic"}, "notes_on_the_results": {"notes": ["The numbers that follow are only as calculated, and are too unsure to count as results. A small error in the forces would change the coefficients e by more than a quarter, mostly through the vibration at 43 cm⁻¹. That vibration's kinetic energy is 88% Na.", "Piezoelectric stress coefficients, with x along a and y in the plane of a and b: e₁₄ = 0.00, e₁₆ = 0.05, e₂₁ = 0.26, e₂₂ = 0.15, e₂₃ = 0.16, e₂₅ = −0.13, e₃₄ = 0.07 and e₃₆ = −0.08 C/m². Strain coefficients, for a free crystal, as calculated but too unsure to count: d₁₄ = −0.1, d₁₆ = 1.4, d₂₁ = 3.7, d₂₂ = 0.1, d₂₃ = 0.8, d₂₅ = −5.1, d₃₄ = 1.6 and d₃₆ = −2.2 pC/N.", "Elastic constants, with the atoms free and no field: C₁₁ = 79.0, C₁₂ = 33.1, C₁₃ = 33.1, C₂₂ = 146, C₂₃ = 42.6, C₃₃ = 134, C₄₄ = 50.1, C₅₅ = 37.4, C₆₆ = 37.9, C₁₅ = 12.9, C₂₅ = 3.6, C₃₅ = 13.8 and C₄₆ = 4.2 GPa.", "The longitudinal e is largest in size along (x, y, z) = (−0.56, 0.68, 0.48), at +0.24 C/m². Of that, −0.01 comes from the electrons with the atoms held, and +0.25 from the atoms' shifts, to which the vibration at 43 cm⁻¹ (88% Na, by kinetic energy) gives +0.16.", "A plate's most nearly longitudinal thickness vibration has a coupling k² of up to 0.5%, with the plate's normal along (x, y, z) = (−0.75, 0.50, 0.44). Along it, the static permittivity with the cell held is 10.5, and the stiffness against stretching is 89 GPa. A shear thickness vibration's k² is up to 0.5%, with the normal along (x, y, z) = (−0.44, 0.77, 0.46). Its motion is along (x, y, z) = (0.91, 0.37, −0.19), with an e of 0.14 C/m² in size and a stiffness at zero field of 33.4 GPa. The static permittivity along that normal is 13.1.", "A clamped film's transverse coefficient e₃₁,f is too unsure to count as a result, since a small error in the forces would change it by more than a quarter.", "The strain coefficients d are too unsure to count one by one, since together they would change by more than a quarter with C₁₁, C₂₂, … C₆₆ each 1 GPa stiffer and the vibrations stiffer by their likely error. Most of that change comes from the vibrations, the lowest of which is at 40 cm⁻¹. So stiffened, the largest longitudinal d would be 2.2 pC/N and the largest shear coefficient would be 4.0 pC/N. A plate's largest voltage coefficient g is less sensitive, and is 31.0 mV m/N in size, with the field along (x, y, z) = (−0.74, 0.51, 0.44). The hydrostatic coefficient is too unsure to count as a result, since a small error in the forces would change it by more than a quarter. For a field along the polar axis, in whichever sense gives the larger result, the least of the three principal strain coefficients is −0.7 pC/N. That is no further from zero than its error of 0.8 pC/N, so its sign isn't settled.", "Without the outer atoms of its molecular groups or complex anions, the crystal is within 0.2 Å of having an inversion centre. So the effect rests on the orientation that those have here.", "Those oversensitive figures came out as follows: e₃₁,f 0.32 C/m², e₃₁,f²/ε 0.7 GPa, the largest longitudinal d 3.0 pC/N, the largest shear coefficient 5.9 pC/N and the hydrostatic coefficient 4.6 pC/N.", "For comparison, the crystal was relaxed again and calculated wholly in PBEsol, with a U of 3.5 eV on Fe. Its volume there is 0.6% smaller. Its gap on the k-mesh is then 1.84 eV. That gives a largest longitudinal e of 0.24 C/m² and d of 2.9 pC/N. That relaxation, and any run in PBEsol with phonons or Berry phases, count in this record's times, but not in its values.", "The remaining notes are on the crystal's structure and ground state.", "The crystal's relaxation began in space group R-3m with 26 atoms in the primitive cell, and didn't keep that symmetry.", "In rougher runs, whose k-points may differ, another magnetic order lies only 0.6 meV per Fe above the one that is given, and has a gap in r²SCAN+U that is about 0.3 eV narrower.", "A non-collinear magnetic order, of which none was calculated, is likely to be lower."]}, "run_times": {"this_property": ["r²SCAN+U finite-difference Γ-point phonons with their ground state (52 atoms, 36 k-points, spin-polarised): 60 min on 16 vCPUs (Intel Xeon).", "r²SCAN+U single point with Berry-phase polarisation, 88 runs (52 atoms, spin-polarised): from 20 s (48 k-points) to 2.9 min (60 k-points) on 16 vCPUs, summing to 2.0 h.", "HSE06 single point (52 atoms, 12 k-points, spin-polarised): 80 s on 16 vCPUs (Intel Xeon).", "HSE06 DFPT permittivity and Born charges with their ground state (52 atoms, 12 k-points, further k-points of its own for the field's response, spin-polarised): 7.2 min on 32 vCPUs (AMD EPYC).", "PBEsol+U single point, 2 runs (52 atoms, spin-polarised): 22 s (24 k-points) and 44 s (90 k-points) on 16 vCPUs (Intel Xeon).", "PBEsol+U relaxation (52 atoms, 24 k-points, spin-polarised, 7 steps): 29 s on 16 vCPUs (AMD EPYC).", "PBEsol+U single point with band energies, 2 runs (52 atoms, 90 k-points, spin-polarised): 56 s (bands at 52 k-points) and 1.7 min (bands at 15 k-points) on 16 vCPUs.", "PBEsol+U DFPT Γ-point phonons, permittivity and Born charges with their ground state (52 atoms, 36 k-points, further k-points of its own for the field's response, spin-polarised): 9.0 min on 16 vCPUs (Intel Xeon).", "PBEsol+U single point with Berry-phase polarisation, 9 runs (52 atoms, 100 k-points, spin-polarised): 33 s to 2.5 min each on 16 vCPUs (Intel Xeon), summing to 12 min.", "Together these used 59 vCPU-hours."]}}